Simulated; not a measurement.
{"material": "amorphous Si₇₆K₂₄ oxide", "family": "silicate glasses and oxynitrides", "design": {"base": "Si", "second": "K", "second_percent": 24, "third": null, "third_percent": 0, "fourth": null, "fourth_percent": 0, "nitrogen": 0}, "nominal_atomic_percent": {"K": 9.09, "O": 62.12, "Si": 28.79}, "method": "One cell of this glass, which learned potentials quenched from the melt and DFT then relaxed. One cell's values scatter about the glass's. Springs kept the hot anions from pairing. So fast a quench leaves more disorder than a real glass has, and the composition may really crystallise or unmix. VASP then calculated the cells in r²SCAN+rVV10 at one k-point, without spin. A cell counts as relaxed if no force is over 0.15 eV/Å. A learned potential proposes how the ions follow a strain or a field, and directions in which it slides are pinned. That can leave one cell's modulus a fifth too high. The moduli are Voigt's averages, an upper bound. Neighbours are counted within 1.32 times the cation's usual distance to its three nearest anions, and their means are over the cations. The mean bond length averages each kind of bond's median. The formation energy is from the elements' crystals and molecules, whose runs had their own cutoff and k-meshes, with no correction. The electrons' responses are plain r²SCAN's. The spectrum is of independent electrons on a finer mesh, with the empty bands raised by HSE06's shift. Tauc's line is fitted where α is 30,000 to 200,000 per cm, and no gap is given where it ends well below the cells' lowest transitions. The index is at 633 nm, from ε∞ in a finite field, with that spectrum's dispersion.", "check_against_measurements": {"summary": "Against measurements on dense films and bulk glasses of oxides and oxynitrides, this method's mean error, and its root-mean-square error in a change, were: density 1% low and 5% (45 cases); Young's modulus 18% low and 21% (29 cases); index 1% high and 3% (34 cases); dielectric constant κ 3% low and 37% (76 cases); Tauc gap 13% low and 23% (31 cases, and 1 with no value). Over amorphous materials of all sorts, they were 1% high and 2% for 50 bond lengths, and 1% high and 13% for 53 coordination numbers. No formation energy or thermal conductivity was compared.", "properties": {"density": {"bar": "met", "least_change_taken_as_resolved": "12%"}, "Young's modulus": {"bar": "missed, with an error in a change of 21% (23% among films), against a bar of 11% and 64% for predicting no change", "least_change_taken_as_resolved": "26%"}, "refractive index": {"bar": "missed, with an error in a change of 4.1% among films, against a bar of 3.5% and 19% for predicting no change", "least_change_taken_as_resolved": "7%"}, "dielectric constant κ": {"bar": "missed, with an error in a change of 37% (45% among films), against a bar of 15% and 90% for predicting no change", "least_change_taken_as_resolved": "57%"}, "Tauc gap": {"bar": "missed, with an error in a change of 23%, against a bar of 9% and 39% for predicting no change", "least_change_taken_as_resolved": "26%"}, "mean bond length": {"bar": "missed, with an error in a change of 2.7% among films, against a bar of 2% and 22% for predicting no change", "least_change_taken_as_resolved": "4%"}, "mean coordination number": {"bar": "missed, with an error in a change of 13% (15% among films), against a bar of 10% and 69% for predicting no change", "least_change_taken_as_resolved": "17%"}}}, "atoms_in_the_cell": {"K": 10, "O": 63, "Si": 29}, "density_g_per_cm3": 2.16, "youngs_modulus_gpa": 38.493, "mean_coordination": 4.462, "mean_bond_length_angstrom": 2.014, "formation_energy_ev_per_atom": -2.842, "bulk_modulus_gpa": 21.975, "shear_modulus_gpa": 15.932, "failures": [], "structure_from_the_learned_potential": {"cubic_cell_side_angstrom": 11.88, "positions_angstrom": {"K": [[8.434, 1.587, 8.057], [6.824, 4.055, 4.831], [5.295, 0.42, 4.518], [7.833, 2.841, 0.994], [4.298, 1.969, 1.443], [9.465, 8.006, 9.719], [11.458, 10.413, 6.689], [1.143, 2.732, 1.453], [10.25, 0.454, 0.118], [6.016, 9.711, 0.149]], "O": [[1.481, 4.346, 6.369], [2.43, 10.192, 7.685], [10.436, 2.478, 1.688], [9.375, 2.376, 10.472], [1.865, 2.987, 8.55], [9.336, 6.606, 4.634], [3.962, 7.478, 3.542], [11.872, 2.179, 6.799], [4.781, 6.308, 1.301], [2.558, 10.662, 10.359], [8.492, 11.82, 3.593], [6.438, 4.267, 10.863], [6.586, 7.727, 2.411], [11.537, 8.803, 8.539], [1.119, 6.906, 7.289], [0.047, 6.238, 4.607], [6.752, 9.2, 7.666], [7.177, 6.403, 9.477], [0.623, 0.376, 5.019], [6.734, 6.712, 6.801], [5.942, 4.629, 8.281], [0.209, 7.73, 2.459], [8.861, 2.54, 3.89], [1.686, 8.298, 4.581], [7.342, 1.336, 5.68], [9.95, 0.84, 5.6], [3.761, 0.746, 9.11], [10.402, 4.668, 6.052], [2.989, 5.329, 8.231], [8.728, 8.598, 6.182], [4.089, 3.601, 9.904], [11.463, 2.558, 4.166], [2.923, 11.268, 5.262], [2.594, 7.912, 1.203], [2.26, 1.215, 11.534], [2.473, 1.867, 6.135], [2.127, 8.203, 9.387], [7.161, 6.524, 0.219], [3.802, 8.83, 5.862], [2.751, 1.36, 3.497], [4.873, 10.881, 6.912], [4.513, 9.436, 9.1], [1.947, 4.77, 10.605], [10.292, 4.627, 3.311], [6.447, 0.991, 2.276], [6.806, 4.954, 2.412], [4.79, 0.261, 11.171], [0.464, 6.329, 0.287], [6.11, 2.11, 9.441], [6.463, 10.301, 2.91], [0.109, 6.443, 9.631], [6.267, 11.433, 9.044], [8.056, 4.256, 7.27], [3.114, 6.293, 5.719], [8.613, 8.886, 3.556], [6.446, 8.573, 4.977], [9.032, 6.285, 7.871], [2.221, 5.843, 2.281], [8.962, 5.027, 10.792], [11.363, 4.197, 11.001], [10.975, 8.689, 4.69], [8.1, 11.147, 0.96], [10.329, 4.059, 8.642]], "Si": [[2.705, 4.153, 9.317], [2.15, 5.724, 6.894], [0.274, 7.745, 4.081], [5.654, 3.697, 9.549], [7.428, 11.618, 2.311], [9.959, 3.803, 10.248], [8.54, 1.129, 4.696], [5.621, 10.212, 8.18], [3.53, 6.865, 2.101], [9.419, 8.214, 4.762], [11.401, 1.513, 5.381], [6.987, 8.884, 3.451], [2.209, 0.826, 4.855], [7.303, 5.664, 7.951], [7.139, 8.235, 6.411], [1.262, 6.968, 1.498], [10.244, 2.997, 3.139], [3.156, 7.697, 4.929], [0.486, 5.431, 10.821], [10.498, 5.472, 4.651], [9.591, 4.834, 7.441], [2.868, 9.612, 9.17], [7.437, 5.566, 10.837], [1.476, 2.834, 6.978], [3.437, 10.307, 6.411], [3.128, 0.31, 10.628], [0.707, 7.665, 8.696], [5.3, 0.727, 9.669], [6.409, 6.265, 1.685]]}}, "structure_relaxed_by_dft": {"cubic_cell_side_angstrom": 11.939, "positions_angstrom": {"K": [[8.501, 1.628, 8.092], [6.869, 4.053, 4.868], [5.323, 0.422, 4.562], [7.863, 2.856, 1.008], [4.295, 1.877, 1.442], [9.584, 7.941, 9.875], [11.567, 10.42, 6.709], [1.144, 2.667, 1.5], [10.275, 0.484, 0.167], [6.025, 9.835, 0.158]], "O": [[1.48, 4.38, 6.397], [2.443, 10.249, 7.697], [10.471, 2.534, 1.708], [9.402, 2.412, 10.546], [1.869, 3.001, 8.568], [9.39, 6.642, 4.686], [3.977, 7.489, 3.591], [11.919, 2.206, 6.821], [4.817, 6.266, 1.381], [2.595, 10.731, 10.365], [8.533, 11.869, 3.622], [6.463, 4.278, 10.882], [6.599, 7.781, 2.397], [11.591, 8.835, 8.607], [1.102, 6.941, 7.333], [0.042, 6.268, 4.644], [6.782, 9.27, 7.661], [7.211, 6.436, 9.526], [0.617, 0.382, 5.054], [6.786, 6.768, 6.838], [5.968, 4.683, 8.306], [0.236, 7.737, 2.474], [8.907, 2.534, 3.923], [1.682, 8.323, 4.615], [7.383, 1.328, 5.716], [9.998, 0.837, 5.626], [3.784, 0.764, 9.097], [10.456, 4.708, 6.119], [2.968, 5.359, 8.282], [8.774, 8.66, 6.188], [4.111, 3.62, 9.909], [11.505, 2.552, 4.187], [2.926, 11.346, 5.283], [2.641, 7.907, 1.237], [2.291, 1.235, 11.532], [2.46, 1.894, 6.144], [2.148, 8.256, 9.408], [7.156, 6.527, 0.217], [3.812, 8.901, 5.865], [2.73, 1.373, 3.506], [4.89, 10.95, 6.918], [4.537, 9.492, 9.095], [1.947, 4.742, 10.655], [10.327, 4.644, 3.385], [6.478, 0.993, 2.321], [6.924, 5.009, 2.459], [4.821, 0.288, 11.163], [0.524, 6.338, 0.297], [6.133, 2.138, 9.422], [6.507, 10.348, 2.936], [0.154, 6.477, 9.7], [6.293, 11.504, 9.041], [8.101, 4.299, 7.33], [3.115, 6.351, 5.784], [8.654, 8.899, 3.551], [6.487, 8.602, 4.983], [9.08, 6.338, 7.921], [2.241, 5.847, 2.335], [8.987, 5.065, 10.852], [11.395, 4.251, 11.071], [11.024, 8.724, 4.681], [8.125, 11.213, 0.981], [10.368, 4.102, 8.713]], "Si": [[2.708, 4.16, 9.351], [2.14, 5.761, 6.94], [0.273, 7.769, 4.099], [5.678, 3.726, 9.557], [7.46, 11.675, 2.344], [9.995, 3.841, 10.319], [8.584, 1.121, 4.728], [5.646, 10.274, 8.181], [3.564, 6.858, 2.152], [9.464, 8.253, 4.772], [11.447, 1.517, 5.413], [7.024, 8.916, 3.456], [2.202, 0.839, 4.875], [7.341, 5.717, 7.992], [7.185, 8.286, 6.423], [1.301, 6.97, 1.525], [10.282, 3.022, 3.176], [3.161, 7.74, 4.968], [0.507, 5.445, 10.882], [10.549, 5.504, 4.712], [9.636, 4.88, 7.507], [2.89, 9.665, 9.182], [7.453, 5.585, 10.884], [1.467, 2.863, 6.995], [3.45, 10.375, 6.421], [3.156, 0.327, 10.621], [0.719, 7.704, 8.748], [5.329, 0.751, 9.654], [6.458, 6.291, 1.71]]}}, "run_times": ["melt and quench on the learned potential PET-MAD-S 1.6 (with VASP's single points, to correct its pressure), 6 runs (96 to 102 atoms): 3,376 to 11,395 s each on 4 vCPUs (AMD EPYC, Intel Xeon).", "r²SCAN+rVV10 relaxation in VASP, 6 runs (96 to 102 atoms): 307 to 1,475 s each on 16 vCPUs (AMD EPYC, Intel Xeon).", "r²SCAN response to a field in VASP, 4 runs (99 to 102 atoms): 767 to 1,479 s each on 16 vCPUs (AMD EPYC, Intel Xeon).", "r²SCAN+rVV10 force constants in VASP, 4 runs (99 to 102 atoms): 575 to 967 s each on 16 vCPUs (AMD EPYC, Intel Xeon).", "r²SCAN+rVV10 elastic constants in VASP, 6 runs (96 to 102 atoms): 670 to 1,703 s each on 16 vCPUs (AMD EPYC, Intel Xeon).", "HSE06 levels in VASP, 4 runs (99 to 102 atoms): 154 to 232 s each on 16 vCPUs (AMD EPYC, Intel Xeon).", "r²SCAN optical spectrum in VASP, 4 runs (99 to 102 atoms): 575 to 959 s each on 16 vCPUs (AMD EPYC, Intel Xeon).", "r²SCAN response to a field in VASP (again, by damped steps, as the Born charges had missed their sum rule), 2 runs (99 to 102 atoms): 2,000 to 2,316 s each on 16 vCPUs (AMD EPYC, Intel Xeon)."]}